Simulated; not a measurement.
{"formula": "InTi4N2S", "space_group": "P-6m2", "property": "optical response and colour of a metal", "method": {"name": "r²SCAN", "program": "dft", "known_error": "In our tests on 21 metals, its reflectance near 633 nm missed the measured one by 4 percentage points in the median, but by 19 to 28 in copper, TiN and AuAl₂, and in an earlier test by 38 in VN."}, "notes": ["The spectrum is that of independent particles, without local fields or spin–orbit coupling. The free electrons' damping isn't calculated, but taken as 0.1 eV. The transitions between bands are smeared by 0.1 eV, and their lifetimes, which would smooth peaks and dips, are left out.", "A reflectance is a flat surface's at normal incidence, and the colour is that of its mirror reflection in daylight. They and ε are means over polarisations. The film is free-standing and has that mean ε, and the sunlight is AM1.5G. The sphere is far smaller than the wavelength, and a value for a range is a mean over photon energy.", "The lowest plasmon is taken as the first energy at which ε₁ rises through zero with an ε₂ under 2, or under 5 if that zero is sharp. The strongest peak of energy loss can lie far higher. Over 8 eV ε₁ often grazes zero, so the plasmon can be many eV wide, and another zero could have counted. Its energy hasn't been tested against measurement."], "values": {"unscreened_plasma_energy_of_free_electrons_eV": 3.65, "least_unscreened_plasma_energy_over_polarisations_eV": 2.82, "polarisation_of_plasmon_and_onset": "across c", "lowest_plasmon_eV": 16.0, "interband_onset_eV": null, "reflectance_percent": {"450 nm": 48, "550 nm": 54, "633 nm": 56, "650 nm": 57}, "permittivity_at_633_nm": {"ε1": -1.8, "ε2": 21}, "interband_ε2": {"0.5 eV": 54, "0.75 eV": 33, "1 eV": 29, "1.25 eV": 31, "1.5 eV": 23, "2 eV": 20, "3 eV": 12, "5 eV": 8.4}, "plasmonic_quality_−ε1/ε2_at_633_nm": 0.09, "colour_CIELAB": {"L*": 78, "a*": 0, "b*": 6, "C*": 6}, "sunlight_absorbed_by_an_opaque_piece_percent": 44, "daylight_through_a_10_nm_film_percent": 25, "width_of_hyperbolic_range_eV": 0.0, "absorption_of_a_small_sphere_in_water_um2_per_um3": {"400 to 700 nm": 17, "700 to 1350 nm": 5.3}, "mean_interband_ε2_from_800_to_2500_nm": 32}, "structure": {"cell": {"a": 3.133, "c": 12.464}, "sites": [["In", "1a", 0, 0, 0], ["Ti", "2g", 0, 0, 0.3649], ["Ti", "2h", "1/3", "2/3", 0.1912], ["N", "2i", "2/3", "1/3", 0.274], ["S", "1d", "1/3", "2/3", 0.5]], "relaxed_in": "r²SCAN", "starting_structure": "a calculated one from the Open Quantum Materials Database"}, "ground_state": {"method": "r²SCAN", "program": "dft", "energy_above_hull_meV_per_atom": 25, "magnetic_order": "none"}, "notes_on_the_results": {"notes": ["The free electrons' plasma energy is 3.65 eV (4.0 across c and 2.8 along c). The plasmon is given for light polarised across c, where the crystal conducts best. That polarisation's ε₁ first rises through zero at 1.06 eV, but with an ε₂ of 30 that is too damped to count as a plasmon. The lowest zero that is sharp, or has little loss, is the plasmon at 16.00 eV.", "Up to 8 eV, the mean ε₂ of the transitions between bands has local peaks of 10 at 4.6 eV and 7.9 at 6.5 eV. For light polarised across c, the ε₂ of the transitions between bands is already over 1 at 0.3 eV, the lowest energy that is looked at, so no onset is given. A clear window, in which it stays under 1 just above the plasmon, is looked for only where the plasmon lies under 5 eV.", "At 633 nm, by axis, ε is −4.4 + 22i across c and 3.3 + 20i along c. Depending on the polarisation, it reflects 59% across c and 51% along c, a contrast of 9 points by the unrounded values.", "The absorption of a small sphere of it in water has no strong, clear peak between 0.5 and 5 eV, but rises to 55 μm² per μm³ by 5 eV. The sphere's plasmon needs ε₁ near −3.5 and a small ε₂.", "From 1.79 eV to 3.09 eV, ε₁ is negative for one polarisation and positive for another, and that is the widest of several such stretches. But to count as hyperbolic it has to be larger in size than ε₂ in both, and no such range is 0.05 eV wide. Within that stretch it comes nearest at 2.04 eV, where ε is −4.7 + 20i across c and 3.6 + 19i along c."]}, "run_times": {"this_property": ["r²SCAN single point with independent-particle optics (8 atoms, 784 k-points, 94 bands, k·p interpolation between the k-points): 55 s on 4 vCPUs (AMD EPYC)."]}}